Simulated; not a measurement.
{"title": "Selective deposition: RuCpEt(CO)₂ [dicarbonyl(cyclopentadienyl)(ethyl)ruthenium] on a layer of the inhibitor SiMe₂(NMe₂)₂ [bis(dimethylamino)dimethylsilane] on bare Ru(0001)", "layer": {"each_molecule_binds_by": "SiMe₂(NMe₂)₂ → SiC₆H₁₇N₂* + ½ H₂", "molecules_in_the_full_cell": 3, "molecules_per_nm2": 1.9, "note": "The layer is taken as given here, whether or not it would form and last at a process's temperature."}, "notation": "A star marks what is bound to the surface, and an inhibitor's group is written as its formula in square brackets.", "series": [{"series": "Selective deposition: RuCpEt(CO)₂ [dicarbonyl(cyclopentadienyl)(ethyl)ruthenium] on a layer of SiMe₂(NMe₂)₂ [bis(dimethylamino)dimethylsilane] on each surface", "what_changes": "the surface"}, {"series": "Selective deposition: each precursor on a layer of SiMe₂(NMe₂)₂ [bis(dimethylamino)dimethylsilane] on bare Ru(0001)", "what_changes": "the precursor"}, {"series": "Selective deposition: RuCpEt(CO)₂ [dicarbonyl(cyclopentadienyl)(ethyl)ruthenium] on a layer of each inhibitor on bare Ru(0001)", "what_changes": "the inhibitor"}], "method": {"slab": "The slab was cut from the bulk crystal, with 4 atomic layers. The lowest 2 are held at the bulk's places. Its pattern was then repeated in a wider cell. Learned potentials proposed the layer's packing. For this record DFT relaxed all but the 50 held atoms of the slab's 178 (Ru₁₀₀Si₃C₁₈H₅₁N₆), in a periodic cell of 13.49 by 13.49 Å at 120° (1.57 nm²) that is 30 Å high. Those atoms and that height are the full layer's.", "dft": "Plane-wave PAW DFT, with a cutoff of 540 eV (around which the plane waves fade out), a 2×2 mesh of k-points shifted from Γ by 0.5 and 0.5 of a step, Gaussian smearing of 0.2 eV and a dipole correction. Each gas is one molecule in a box, at the same cutoff. Structures were converged on r²SCAN+rVV10's own forces, to 0.05 eV/Å, or at worst 0.1, unless a doubt says otherwise, by our optimiser, in which a learned potential only chooses the next point. Each energy is then a single point with a search for lower electronic states, magnetic ones included. The values in optB88-vdW and rev-vdW-DF2 are such single points on r²SCAN+rVV10's structures, and not those methods' own minima or saddles.", "search": "The structures were proposed by the potential PET-MAD (PET-MAD-S 1.6, learned from r²SCAN without spin), with D3(BJ) added. For binding, the whole precursor was dropped on the layer from up to 30 starts, and the lowest were briefly annealed with the layer. A reaction's own start counts as bound too, unless the potential's way in to it has a hump that would hinder it. A lower start behind such a hump is noted, or listed as a reaction if it binds by over 1.8 eV. Each search's energies count from the lowest, in DFT, of a few forms of the layer alone, among them any lower one that it had itself made. These reactions were searched, unless a note says otherwise: the sort that is fastest on the clean face and up to two others, at the roomiest places that the layer leaves, and the likeliest of a few sorts of attack on the inhibitor. For each, the precursor was lowered into the layer from up to 30 starts, held with its bonds half made, and annealed. The lowest structures were climbed to saddles, or scanned along those bonds. Where the top was low, the precursor was also drawn back out by stages, to look for a higher point on its way in. DFT then converged the best path's top and its products, but didn't follow the path between them. A saddle has a negative curvature in DFT along the reacting bonds, and may have soft unstable motions besides. Where none was reached, the top is a structure that springs held, without the springs' energy, which can lie above or below the true saddle. Where the way in has a top too, the values are for the one whose free energy at 500 K is estimated to be higher, and each rate takes whichever is higher by its own method and temperature. A second learned potential also annealed some of the best structures, and its structure is used where DFT found that clearly lower. A lower pose or path, or another reaction altogether, may exist.", "warnings": "The optimiser's points go through the program's interface for dynamics, which can warn of a trajectory's energy whenever the search jumps to an unrelated structure. A real change of electronic state at a given structure shows against its single point, and is then listed as a doubt.", "states": "All of these are r²SCAN+rVV10's, unless a key names another method. An atom's number is its place in the cell, and a bonded neighbour is any atom within about 1.3 times the sum of the covalent radii, which at a saddle can be a mere contact. Energies count from the surface before the step, with any arriving gas far away. The dipole is the whole cell's, and is positive where its positive end is on top. The room above a site is the mean distance to the inhibitors' nearest heavy atom from points 1.5, 3 and 4.5 Å above it, each counted up to 6 Å. Positions are those of the precursor and the atoms that hold it, with the vacuum along +z.", "rates": "Rates are by transition-state theory, from each named method's energies on r²SCAN+rVV10's structures, with a value for each temperature. The spread is the range of the methods' logarithms. rev-vdW-DF2 and optB88-vdW are close kin, so their agreement shows little. Gases are ideal, with their translation, rigid rotation, symmetry number and spin. Estimated vibrations come from a rule of ours, which turns a gas's rigid motions into soft vibrations and is fitted to calculated ones, so their prefactors are only typical ones. On 919 calculated states, most of them outside that fit, it misses the free energy's thermal part by 12% on average (about 13-fold in a rate at 280 °C), and by far more with bulky ligands, so it's shifted to match a like calculated state where there is one. For a bulky precursor that is bonded or reacting on an insulator's layer, that shift instead comes from fits of ours to how tightly its structure is held, made on about 4,000 calculated states. With each face left out in turn, they miss those states' thermal part by 5% on average (about threefold in a rate at 250 °C). They're less sure in the most crowded states, and at a top that is no saddle. On a conductor's layer the same fits are used, and are less sure, since they were made on insulators. They're corrected there by half of their mean miss on the clean face, for that precursor or else for others. Every site is taken to cover 0.2 nm², to match the calculated one, to ignore its neighbours and to trap each molecule that strikes it while it's empty. Desorption follows from that by detailed balance. “At once” marks a constant over kT/h, about 10¹³ s⁻¹, where this theory fails and no spread is given. A reaction's rate is how fast an unreacted site is converted for good, if that were its only reaction. A product can fall back until its by-product leaves, or until a further step uses it up, which is assumed to take a second. Only the time that a site spends unreacted is counted, so a rate can exceed that step's. An H atom that splits off an arriving molecule on a metal is assumed not to return. The rate includes the wait for a molecule, so it can't exceed the collisions, and methods that all reach that limit may still differ on the barrier. Tunnelling, other conformers and a weakly bound molecule's free gliding are left out, so the spread isn't the whole error. These are single steps on an ideal face, and not rates of growth."}, "known_errors": ["This method's transition states missed our check against measurements: r²SCAN+rVV10 put 18 of 19, mostly of small molecules on silicon and metals, lower against the gas than experiments do, and was off by 0.38 eV on average (76% of their mean size, or 3.7 decades in a rate at 250 °C), and rev-vdW-DF2 by 0.30 eV (59%). A second check judged r²SCAN+rVV10's mean errors by pass marks that we fixed beforehand. Its measurements are mostly of small molecules, and its desorptions mostly of weakly bound ones, near 200 K. The 55 free-energy barriers to desorption from metals were 22% off, mostly too high, which passes, but is no better than guessing one value for all (rev-vdW-DF2 was 30% off, mostly too low, and misses). Without Au and Ag r²SCAN+rVV10's error is 32%, which would miss. The 31 on bare oxides and graphite were 18% off, which passes (rev-vdW-DF2 was 29% off, and misses). The 20 prefactors of desorption were 1.5 decades off, mostly too high, which only just passes, but is no better than guessing one value for all. The 16 free-energy barriers to a first reaction on metals were 26% off, mostly too low, which misses (rev-vdW-DF2 was 26% off, mostly too low, and misses). The 14 free-energy barriers to a layer's decomposition on metals were 51% off, mostly too high, which misses, and is no better than guessing one value for all (rev-vdW-DF2 was 50% off, and misses). The worst was four times too high, in a perfect layer that left its fragments no free site, and 3 more layers gave no value. The 10 chances that a precursor reacts at a collision were 4.2 decades off, too high in 8, which misses, and is no better than guessing one value for all (rev-vdW-DF2 was 4.0 decades off, too high in 8, and misses). About half of those references are our estimates from the dose that saturates a face, whereas the calculation is for its best site. The 12 chances that H₂ or CH₄ reacts at a collision with a metal were 1.6 decades off, too high in 12, which passes (rev-vdW-DF2 was 1.0 decades off, too high in 10, and passes). The 43 full layers' densities were 27% off, which misses. On metals the outcome was right for 42 of 43 molecules that react on heating, and 18 of 27 that leave whole, which misses. Another 5 of its slowest cases hadn't ended. No rate was checked for a precursor of Mo, Ru or Hf, on a native oxide, or for any precursor on a layer.", "The layer is one packing in a small periodic cell, on an ideal slab, and a missing molecule repeats in every cell. A real layer has a range of gaps, and boundaries and dirt, and can spread aside to make room. A co-reactant can also change it, as by hydrolysing a silane's remaining ligands. So these numbers don't say whether a real film grows. No barrier in a layer has been checked against a measurement.", "Forty cases on layers were searched again, from another seed and with twice the effort. In r²SCAN+rVV10, 76 bound states moved by 0.06 eV on average (5% of the binding), and three were lower by 0.2 to 0.9 eV. 126 reactions' tops moved by 0.15 eV (13% of their mean distance from the gas's level): 12 were lower by 0.2 to 1.3 eV, and 14 higher by 0.2 to 1.0. So the fastest rate at 250 °C moved over a hundredfold on 17 of 75 faces. Both searches share their potentials and their rules for sites, and can miss the same path.", "Outside the rates, energies are electronic ones, extrapolated to no smearing, with no zero-point, thermal or entropy terms and no spin–orbit coupling. They hold for this slab and coverage, and the slab's size wasn't varied for this case.", "These are calculated steps on ideal slabs, and no forecast of whether or where a film grows, even where the methods agree. A rule that we built on such steps called 22 of 50 published cases of selective deposition rightly (44%), where always saying “no selectivity” gets 25."], "on_the_full_layer": {"the_layer_alone": {"room_above_the_roomiest_site_Å": 2.3, "work_function_eV": 2.97, "dipole_e_Å": 1.9}, "binding": {"value": {"quantity": "adsorption energy of the whole precursor, which is negative where it binds", "eV": {"r²SCAN+rVV10": -0.66, "optB88-vdW": -0.77, "rev-vdW-DF2": -0.52}, "agreement": "The slab's 3 methods with dispersion agree on the sign, and span 0.25 eV, or 38% of r²SCAN+rVV10's value."}, "held_by": "no bond or hydrogen bond, going by distances", "shortest_distances_Å": {"its H to an inhibitor's N": 2.56}, "height_of_its_Ru_above_the_undisturbed_layer's_highest_heavy_atom_Å": 1.5, "bader_charge_of_the_bound_molecule_e": -0.02}, "reactions": [{"sort": "scission of its Ru–CO bond", "equation": "RuCpEt(CO)₂ → Ru(C₅H₅)Et(CO)* + CO*", "outcome": "DFT converged a saddle.", "doubts": ["Some of these results are doubtful; see the notes after them."], "values": [{"quantity": "energy of the saddle, from the layer and the gas apart", "eV": {"r²SCAN+rVV10": 0.53, "optB88-vdW": 0.71, "rev-vdW-DF2": 0.99}, "agreement": "The slab's 3 methods with dispersion agree on the sign, and span 0.46 eV, or 87% of r²SCAN+rVV10's value."}, {"quantity": "barrier, from the bound precursor to the saddle", "eV": {"r²SCAN+rVV10": 1.18, "optB88-vdW": 1.48, "rev-vdW-DF2": 1.51}, "agreement": "The slab's 3 methods with dispersion span 0.33 eV, or 28% of r²SCAN+rVV10's value."}, {"quantity": "that top less the same reaction's on the clean face, each from its own reactants apart, in its own cell and at its own best site, which needn't be the same one", "eV": {"r²SCAN+rVV10": 3.69, "optB88-vdW": 3.27, "rev-vdW-DF2": 3.64}, "agreement": "The slab's 3 methods with dispersion agree on the sign, and span 0.42 eV, or 11% of r²SCAN+rVV10's value."}, {"quantity": "reaction energy with all the products on the surface, from the layer and the gas apart", "eV": {"r²SCAN+rVV10": -0.79, "optB88-vdW": -0.64, "rev-vdW-DF2": -0.41}, "agreement": "The slab's 3 methods with dispersion agree on the sign, and span 0.38 eV, or 48% of r²SCAN+rVV10's value."}], "states": [{"state": "the reaction's top", "energy_eV": 0.53, "lengths_Å": {"Ru179–C199": 2.68, "C199–Ru93": 1.89}, "height_of_its_Ru_above_the_undisturbed_layer's_highest_heavy_atom_Å": -1.1, "bonded_neighbours_Å": {"Ru93": "C199 1.89, 9 Ru at 2.68 to 2.77", "Ru179": "C197 1.79, C191 2.10, C180 2.17, C181 2.21, C184 2.31, C182 2.32, C183 2.36", "C199": "O200 1.22, Ru93 1.89, Ru94 2.41"}, "bader_charges_e": {"Ru93": 0.12, "Ru179": 0.78, "C199": 0.54}, "work_function_eV": 3.15, "dipole_e_Å": 1.72}, {"state": "the products on the surface", "energy_eV": -0.79, "lengths_Å": {"Ru179–C199": 3.28, "C199–Ru93": 1.99}, "height_of_its_Ru_above_the_undisturbed_layer's_highest_heavy_atom_Å": -0.6, "bonded_neighbours_Å": {"Ru93": "C199 1.99, 9 Ru at 2.63 to 2.71", "Ru179": "C197 1.79, C191 2.12, C180 2.17, C181 2.17, C184 2.32, C182 2.32, C183 2.38, O200 2.16", "C199": "O200 1.23, Ru93 1.99, Ru94 2.04"}, "bader_charges_e": {"Ru93": 0.11, "Ru179": 0.89, "C199": 0.49}, "work_function_eV": 3.23, "dipole_e_Å": 1.66}], "notes_on_the_results": {"doubts": ["Its saddle wasn't followed down to the reactants and the products.", "The search moved inhibitors by up to 2.5 Å across the face, and the energies include that. No barrier to those moves was calculated, so the layer may block more than this shows."]}}, {"sort": "scission of one of its C–H bonds", "equation": "RuCpEt(CO)₂ → C₉H₉O₂Ru* + H*, by C–H scission", "outcome": "DFT converged a saddle.", "doubts": ["Some of these results are doubtful; see the notes after them."], "values": [{"quantity": "energy of the saddle, from the layer and the gas apart", "eV": {"r²SCAN+rVV10": 0.31, "optB88-vdW": 0.59, "rev-vdW-DF2": 0.67}, "agreement": "The slab's 3 methods with dispersion agree on the sign, and span 0.36 eV, or 116% of r²SCAN+rVV10's value."}, {"quantity": "barrier, from the bound precursor to the saddle", "eV": {"r²SCAN+rVV10": 0.96, "optB88-vdW": 1.36, "rev-vdW-DF2": 1.2}, "agreement": "The slab's 3 methods with dispersion span 0.40 eV, or 42% of r²SCAN+rVV10's value."}, {"quantity": "that top less the same reaction's on the clean face, each from its own reactants apart, in its own cell and at its own best site, which needn't be the same one", "eV": {"r²SCAN+rVV10": 3.35, "optB88-vdW": 2.82, "rev-vdW-DF2": 3.2}, "agreement": "The slab's 3 methods with dispersion agree on the sign, and span 0.53 eV, or 16% of r²SCAN+rVV10's value."}, {"quantity": "reaction energy with all the products on the surface, from the layer and the gas apart", "eV": {"r²SCAN+rVV10": -0.46, "optB88-vdW": -0.13, "rev-vdW-DF2": -0.05}, "agreement": "The slab's 3 methods with dispersion agree on the sign, and span 0.41 eV, or 89% of r²SCAN+rVV10's value."}], "states": [{"state": "the reaction's top", "energy_eV": 0.31, "lengths_Å": {"C181–H186": 1.43, "H186–Ru93": 1.67, "C181–Ru93": 2.1}, "height_of_its_Ru_above_the_undisturbed_layer's_highest_heavy_atom_Å": -1.1, "bonded_neighbours_Å": {"Ru93": "H186 1.67, C181 2.10, 9 Ru at 2.66 to 2.73", "C181": "C182 1.46, C180 1.48, Ru93 2.10, Ru94 2.44, Ru98 2.46", "H186": "Ru93 1.67"}, "bader_charges_e": {"Ru93": 0.06, "C181": -0.27, "H186": -0.03}, "work_function_eV": 3.29, "dipole_e_Å": 1.61}, {"state": "the products on the surface", "energy_eV": -0.46, "lengths_Å": {"C181–H186": 6.37, "H186–Ru93": 5.65, "C181–Ru93": 2.07}, "height_of_its_Ru_above_the_undisturbed_layer's_highest_heavy_atom_Å": -1.1, "bonded_neighbours_Å": {"Ru93": "C181 2.07, 9 Ru at 2.60 to 2.72", "C181": "C182 1.45, C180 1.47, Ru93 2.07, Ru98 2.49, Ru179 2.50", "H186": "Ru96 1.84, Ru100 1.86, Ru91 1.91"}, "bader_charges_e": {"Ru93": 0.14, "C181": -0.33, "H186": -0.29}, "work_function_eV": 3.25, "dipole_e_Å": 1.63}], "positions_Å": {"the reaction's top": "Ru93 2.72 7.80 12.44; Ru94 0.01 7.76 12.36; Ru98 1.34 10.16 12.30; Ru179 1.88 8.69 16.59; C180 1.46 9.84 14.63; C181 1.59 8.47 14.07; C182 0.58 7.72 14.81; C183 -0.16 8.59 15.68; C184 0.35 9.90 15.51; H185 2.10 10.68 14.40; H186 2.92 7.94 14.09; H187 0.52 6.66 14.85; H188 -1.01 8.32 16.28; H189 -0.04 10.80 15.96; C190 2.49 6.64 18.92; C191 1.83 6.79 17.57; H192 3.55 6.91 18.89; H193 2.02 7.27 19.67; H194 2.43 5.61 19.28; H195 2.28 6.10 16.85; H196 0.76 6.54 17.64; C197 1.58 9.54 18.18; O198 1.37 10.10 19.16; C199 3.71 8.85 16.91; O200 4.81 9.08 17.17"}, "notes_on_the_results": {"doubts": ["Its saddle wasn't followed down to the reactants and the products.", "The search moved inhibitors by up to 1.8 Å across the face, and the energies include that. No barrier to those moves was calculated, so the layer may block more than this shows."]}}, {"sort": "an attack at a lone pair of the inhibitor's N", "equation": "[C₆H₁₇N₂Si]* + RuCpEt(CO)₂ → [C₆H₁₇N₂Si]Ru(C₅H₅)Et(CO)* + CO", "outcome": "DFT converged a saddle. On the way in between the inhibitors, the potential found no hump that lay above both its own top of the reaction and a level 1.1 eV under the gas.", "doubts": ["Some of these results are doubtful; see the notes after them."], "values": [{"quantity": "energy of the saddle, from the layer and the gas apart", "eV": {"r²SCAN+rVV10": 1.74, "optB88-vdW": 1.55, "rev-vdW-DF2": 1.83}, "agreement": "The slab's 3 methods with dispersion agree on the sign, and span 0.28 eV, or 16% of r²SCAN+rVV10's value."}, {"quantity": "barrier, from the bound precursor to the saddle", "eV": {"r²SCAN+rVV10": 2.39, "optB88-vdW": 2.32, "rev-vdW-DF2": 2.35}, "agreement": "The slab's 3 methods with dispersion span 0.07 eV, or 3% of r²SCAN+rVV10's value."}, {"quantity": "reaction energy with all the products on the surface, from the layer and the gas apart", "eV": {"r²SCAN+rVV10": 1.33, "optB88-vdW": 1.12, "rev-vdW-DF2": 1.43}, "agreement": "The slab's 3 methods with dispersion agree on the sign, and span 0.31 eV, or 23% of r²SCAN+rVV10's value."}, {"quantity": "reaction energy with its last product in the gas, from the layer and the gas apart", "eV": {"r²SCAN+rVV10": 1.37, "optB88-vdW": 1.25, "rev-vdW-DF2": 1.47}, "agreement": "The slab's 3 methods with dispersion agree on the sign, and span 0.22 eV, or 16% of r²SCAN+rVV10's value."}], "states": [{"state": "the reaction's top", "energy_eV": 1.74, "lengths_Å": {"Ru179–N162": 2.83, "Ru179–C197": 2.61}, "height_of_its_Ru_above_the_undisturbed_layer's_highest_heavy_atom_Å": 1.6, "bonded_neighbours_Å": {"N162": "C161 1.46, C163 1.47, Si153 1.78", "Ru179": "C199 1.81, C184 2.14, C183 2.15, C191 2.15, C180 2.31, C182 2.32, C181 2.36", "C197": "O198 1.14"}, "bader_charges_e": {"N162": -1.43, "Ru179": 0.83, "C197": 1.08}, "work_function_eV": 3.15, "dipole_e_Å": 1.75}, {"state": "the products on the surface", "energy_eV": 1.33, "lengths_Å": {"Ru179–N162": 2.29, "Ru179–C197": 5.92}, "height_of_its_Ru_above_the_undisturbed_layer's_highest_heavy_atom_Å": 1.1, "bonded_neighbours_Å": {"N162": "C161 1.48, C163 1.48, Si153 1.85, Ru179 2.29", "Ru179": "C199 1.81, C191 2.12, C180 2.18, C184 2.19, C181 2.29, C183 2.35, C182 2.36, N162 2.29", "C197": "O198 1.13"}, "bader_charges_e": {"N162": -1.36, "Ru179": 0.84, "C197": 1.21}, "work_function_eV": 3.38, "dipole_e_Å": 1.54}, {"state": "the surface without what leaves", "energy_eV": 1.37, "lengths_Å": {"Ru179–N162": 2.29}, "height_of_its_Ru_above_the_undisturbed_layer's_highest_heavy_atom_Å": 1.2, "bonded_neighbours_Å": {"N162": "C161 1.48, C163 1.48, Si153 1.87, Ru179 2.29", "Ru179": "C199 1.81, C191 2.12, C184 2.17, C183 2.18, C180 2.30, C182 2.35, C181 2.38, N162 2.29"}, "bader_charges_e": {"N162": -1.35, "Ru179": 0.84}, "work_function_eV": 3.34, "dipole_e_Å": 1.58}], "notes_on_the_results": {"doubts": ["Its saddle wasn't followed down to the reactants and the products."]}}], "rates": {"celsius": [150, 250, 350], "gas_pressure_Pa": 10, "log10_collisions_with_a_site_per_second": [4.2, 4.2, 4.1], "the_whole_molecule": {"vibrations": "estimated", "entropy_of_adsorption_J_per_mol_K_at_250_C_and_1_bar": -191, "desorption": {"log10_prefactor_per_second_at_250_C": 17.9, "arrhenius_activation_energy_eV_at_250_C": {"r²SCAN+rVV10": 0.54, "optB88-vdW": 0.66}, "log10_rate_constant_per_second": {"r²SCAN+rVV10": [11.4, 12.7, "at once"], "rev-vdW-DF2": ["at once", "at once", "at once"], "optB88-vdW": [10.1, 11.6, 12.6]}}, "log10_share_of_sites_taken_if_it_did_not_react": {"r²SCAN+rVV10": [-7.2, -8.5, -9.4], "rev-vdW-DF2": [-8.8, -9.8, -10.5], "optB88-vdW": [-5.9, -7.4, -8.5], "spread": [2.9, 2.4, 2.0]}}, "reactions": [{"equation": "RuCpEt(CO)₂ → Ru(C₅H₅)Et(CO)* + CO*", "note": "By r²SCAN+rVV10 at 350 °C its product mostly falls back, so its rate rests on the assumed further step, and would be higher if that is quicker.", "vibrations": "estimated", "over_its_transition_state_from_the_bound_molecule": {"log10_prefactor_per_second_at_250_C": 10.9, "log10_rate_constant_per_second": {"r²SCAN+rVV10": [-2.6, 0.0, 1.7], "rev-vdW-DF2": [-6.5, -3.2, -0.9], "optB88-vdW": [-6.2, -2.9, -0.7], "spread": [3.9, 3.2, 2.6]}}, "log10_rate_per_site_per_second_if_it_were_the_only_reaction": {"r²SCAN+rVV10": [-9.8, -8.7, -9.4], "rev-vdW-DF2": [-15.3, -13.0, -12.5], "optB88-vdW": [-12.1, -10.5, -10.6], "spread": [5.5, 4.3, 3.1]}}, {"equation": "RuCpEt(CO)₂ → C₉H₉O₂Ru* + H*, by C–H scission", "note": "By r²SCAN+rVV10 at 150 °C its H could return within a second, so its rate holds only if that H is carried off.", "vibrations": "estimated", "over_its_transition_state_from_the_bound_molecule": {"log10_prefactor_per_second_at_250_C": 11.5, "arrhenius_activation_energy_eV_at_250_C": {"r²SCAN+rVV10": 0.8, "rev-vdW-DF2": 1.04, "optB88-vdW": 1.2}, "log10_rate_constant_per_second": {"r²SCAN+rVV10": [2.0, 3.8, 5.0], "rev-vdW-DF2": [-0.8, 1.5, 3.1], "optB88-vdW": [-2.8, -0.1, 1.8], "spread": [4.8, 3.9, 3.2]}}, "log10_reverse_rate_constant_per_second": {"r²SCAN+rVV10": [4.2, 5.9, 7.0], "rev-vdW-DF2": [4.7, 6.3, 7.3], "optB88-vdW": [4.7, 6.3, 7.4], "spread": [0.5, 0.4, 0.4]}, "log10_chance_that_a_colliding_molecule_reacts_before_it_leaves": {"r²SCAN+rVV10": [-9.5, -8.9, -8.5], "rev-vdW-DF2": [-13.9, -12.5, -11.5], "optB88-vdW": [-12.9, -11.7, -10.8], "spread": [4.4, 3.6, 3.0]}, "log10_rate_per_site_per_second_if_it_were_the_only_reaction": {"r²SCAN+rVV10": [-5.3, -4.8, -4.4], "rev-vdW-DF2": [-9.7, -8.3, -7.4], "optB88-vdW": [-8.7, -7.5, -6.7], "spread": [4.4, 3.5, 3.0]}}, {"equation": "[C₆H₁₇N₂Si]* + RuCpEt(CO)₂ → [C₆H₁₇N₂Si]Ru(C₅H₅)Et(CO)* + CO, where the inhibitor's group is in square brackets", "vibrations": "estimated", "over_its_transition_state_from_the_bound_molecule": {"log10_prefactor_per_second_at_250_C": 12.1, "log10_rate_constant_per_second": {"r²SCAN+rVV10": [-15.6, -10.3, -6.7], "rev-vdW-DF2": [-15.1, -9.9, -6.4], "optB88-vdW": [-14.8, -9.7, -6.2], "spread": [0.8, 0.6, 0.5]}}, "log10_rate_per_site_per_second_if_it_were_the_only_reaction": {"r²SCAN+rVV10": [-22.9, -18.9, -16.1], "rev-vdW-DF2": [-23.9, -19.7, -16.9], "optB88-vdW": [-20.7, -17.1, -14.7], "spread": [3.2, 2.6, 2.2]}}]}}, "on_the_layer_with_one_molecule_missing": {"the_layer_alone": {"room_above_the_roomiest_site_Å": 4.1, "work_function_eV": 3.05, "dipole_e_Å": 1.83}, "binding": {"value": {"quantity": "adsorption energy of the whole precursor, which is negative where it binds", "eV": {"r²SCAN+rVV10": -2.52, "optB88-vdW": -2.08, "rev-vdW-DF2": -2.02}, "agreement": "The slab's 3 methods with dispersion agree on the sign, and span 0.50 eV, or 20% of r²SCAN+rVV10's value."}, "held_by": "bonding of its C to the face's Ru, bonding of its Ru to the face's Ru and bonding of its O to the face's Ru", "shortest_distances_Å": {"its Ru to the face's Ru": 2.81, "its C to the face's Ru": 1.89}, "height_of_its_Ru_above_the_undisturbed_layer's_highest_heavy_atom_Å": -2.2, "bader_charge_of_the_bound_molecule_e": -1.0}, "reactions": [{"sort": "scission of its Ru–CO bond", "equation": "RuCpEt(CO)₂ → Ru(C₅H₅)Et(CO)* + CO*", "outcome": "DFT converged a saddle. On the way in between the inhibitors, the potential found no hump that lay above both its own top of the reaction and a level 1.1 eV under the gas.", "doubts": ["Some of these results are doubtful; see the notes after them."], "values": [{"quantity": "energy of the saddle, from the layer and the gas apart", "eV": {"r²SCAN+rVV10": -2.51, "optB88-vdW": -2.05, "rev-vdW-DF2": -1.99}, "agreement": "The slab's 3 methods with dispersion agree on the sign, and span 0.52 eV, or 21% of r²SCAN+rVV10's value."}, {"quantity": "barrier, from the bound precursor to the saddle", "eV": {"r²SCAN+rVV10": 0.01, "optB88-vdW": 0.03, "rev-vdW-DF2": 0.03}, "agreement": "The slab's 3 methods with dispersion span 0.02 eV."}, {"quantity": "that top less the same reaction's on the clean face, each from its own reactants apart, in its own cell and at its own best site, which needn't be the same one", "eV": {"r²SCAN+rVV10": 0.66, "optB88-vdW": 0.51, "rev-vdW-DF2": 0.66}, "agreement": "The slab's 3 methods with dispersion agree on the sign, and span 0.15 eV, or 23% of r²SCAN+rVV10's value."}, {"quantity": "reaction energy with all the products on the surface, from the layer and the gas apart", "eV": {"r²SCAN+rVV10": -3.22, "optB88-vdW": -2.74, "rev-vdW-DF2": -2.73}, "agreement": "The slab's 3 methods with dispersion agree on the sign, and span 0.49 eV, or 15% of r²SCAN+rVV10's value."}], "states": [{"state": "the reaction's top", "energy_eV": -2.51, "lengths_Å": {"Ru153–C173": 2.55, "C173–Ru94": 1.85}, "height_of_its_Ru_above_the_undisturbed_layer's_highest_heavy_atom_Å": -2.3, "bonded_neighbours_Å": {"Ru94": "C173 1.85, 10 Ru at 2.68 to 2.82", "Ru153": "C171 1.97, C165 2.17, C155 2.18, C154 2.21, C158 2.29, C156 2.30, C157 2.37, Ru99 2.77, Ru94 2.80, Ru95 2.90", "C173": "O174 1.18, Ru94 1.85"}, "bader_charges_e": {"Ru94": 0.1, "Ru153": 0.66, "C173": 0.73}, "work_function_eV": 3.05, "dipole_e_Å": 1.82}, {"state": "the products on the surface", "energy_eV": -3.22, "lengths_Å": {"Ru153–C173": 5.15, "C173–Ru94": 4.3}, "height_of_its_Ru_above_the_undisturbed_layer's_highest_heavy_atom_Å": -2.4, "bonded_neighbours_Å": {"Ru94": "10 Ru at 2.58 to 2.73", "Ru153": "C171 1.92, C165 2.16, C154 2.22, C155 2.24, C158 2.27, C156 2.33, C157 2.37, Ru99 2.67, Ru94 2.71, Ru95 2.93", "C173": "O174 1.22, Ru97 2.04, Ru93 2.08, Ru92 2.09"}, "bader_charges_e": {"Ru94": -0.05, "Ru153": 0.58, "C173": 0.48}, "work_function_eV": 3.18, "dipole_e_Å": 1.7}], "positions_Å": {"the reaction's top": "Ru94 0.05 7.75 12.53; Ru95 -2.65 7.80 12.47; Ru100 -4.09 10.16 12.33; Ru153 -1.23 8.83 14.77; C154 -1.73 9.88 16.65; C155 -1.37 10.83 15.64; C156 0.02 10.67 15.35; C157 0.52 9.62 16.17; C158 -0.55 9.12 16.94; H159 -2.70 9.77 17.09; H160 -2.04 11.52 15.16; H161 0.61 11.23 14.64; H162 1.52 9.22 16.14; H163 -0.49 8.30 17.63; C164 -2.90 7.00 16.71; C165 -1.82 6.94 15.65; H166 -3.21 5.99 17.01; H167 -3.79 7.53 16.37; H168 -2.56 7.49 17.62; H169 -2.14 6.31 14.81; H170 -0.91 6.52 16.07; C171 -3.06 8.98 14.05; O172 -4.06 9.58 14.48; C173 0.75 7.33 14.20; O174 1.30 6.96 15.18"}, "notes_on_the_results": {"doubts": ["Its saddle wasn't followed down to the reactants and the products."]}}], "not_searched": ["No further reaction was searched, since in the learned potential the precursor reacts freely with the face itself."], "rates": {"celsius": [150, 250, 350], "gas_pressure_Pa": 10, "log10_collisions_with_a_site_per_second": [4.2, 4.2, 4.1], "the_whole_molecule": {"vibrations": "estimated", "entropy_of_adsorption_J_per_mol_K_at_250_C_and_1_bar": -238, "desorption": {"log10_prefactor_per_second_at_250_C": 20.4, "arrhenius_activation_energy_eV_at_250_C": {"r²SCAN+rVV10": 2.45, "rev-vdW-DF2": 1.96, "optB88-vdW": 2.02}, "log10_rate_constant_per_second": {"r²SCAN+rVV10": [-8.9, -3.3, 0.5], "rev-vdW-DF2": [-3.0, 1.5, 4.5], "optB88-vdW": [-3.7, 0.9, 4.0], "spread": [5.9, 4.8, 4.0]}}, "log10_share_of_sites_taken_if_it_did_not_react": {"r²SCAN+rVV10": [0.0, 0.0, 0.0], "rev-vdW-DF2": [0.0, 0.0, -0.5], "optB88-vdW": [0.0, 0.0, -0.2], "spread": [0.0, 0.0, 0.5]}}, "reactions": [{"equation": "RuCpEt(CO)₂ → Ru(C₅H₅)Et(CO)* + CO*", "vibrations": "estimated", "over_its_transition_state_from_the_bound_molecule": {"log10_prefactor_per_second_at_250_C": 12.8, "arrhenius_activation_energy_eV_at_250_C": {"rev-vdW-DF2": 0.01, "optB88-vdW": 0.02}, "log10_rate_constant_per_second": {"r²SCAN+rVV10": [12.9, 12.9, 12.8], "rev-vdW-DF2": [12.7, 12.7, 12.7], "optB88-vdW": [12.6, 12.6, 12.6], "spread": [0.3, 0.3, 0.2]}}, "log10_reverse_rate_constant_per_second": {"r²SCAN+rVV10": [4.3, 5.9, 7.0], "rev-vdW-DF2": [4.1, 5.7, 6.8], "optB88-vdW": [4.6, 6.1, 7.2], "spread": [0.5, 0.4, 0.4]}, "log10_chance_that_a_colliding_molecule_reacts_before_it_leaves": {"r²SCAN+rVV10": [0.0, 0.0, 0.0], "rev-vdW-DF2": [0.0, 0.0, 0.0], "optB88-vdW": [0.0, 0.0, 0.0], "spread": [0.0, 0.0, 0.0]}, "log10_rate_per_site_per_second": {"r²SCAN+rVV10": [4.2, 4.2, 4.1], "rev-vdW-DF2": [4.2, 4.2, 4.1], "optB88-vdW": [4.2, 4.2, 4.1], "spread": [0.0, 0.0, 0.0]}}]}}, "run_times": ["annealing of the layer with the learned potential PET-MAD and D3(BJ), 2 runs (152 to 178 atoms): 376 to 826 s each on 16 vCPUs (AMD EPYC).", "search for the precursor's poses on the layer with the learned potential PET-MAD and D3(BJ), 2 runs (174 to 200 atoms): 923 to 1,342 s each on 16 vCPUs (AMD EPYC, Intel Xeon).", "search for the precursor's reaction in the layer with the learned potential PET-MAD and D3(BJ), 4 runs (174 to 200 atoms): 1,963 to 5,782 s each on 16 vCPUs (AMD EPYC).", "r²SCAN+rVV10 relaxation of a molecule in the DFT code, with the learned potential PET-MAD choosing the steps, 2 runs (2 to 22 atoms): 14 to 73 s each on 8 vCPUs (AMD EPYC).", "r²SCAN+rVV10 single point of a molecule in the DFT code, with a search for lower electronic states, 2 runs (2 to 22 atoms): 18 to 77 s each on 8 vCPUs (AMD EPYC).", "r²SCAN+rVV10 relaxation, with the learned potential PET-MAD choosing the steps, 16 runs (152 to 200 atoms): 114 to 1,433 s each on 16 vCPUs (AMD EPYC, Intel Xeon).", "anneals by molecular dynamics, and relaxations with a learned potential, and not DFT, 9 runs (174 to 200 atoms): 152 to 264 s each on one shared H100.", "r²SCAN+rVV10 single point, with a search for lower electronic states, 13 runs (152 to 200 atoms): 1,883 to 8,283 s each on 16 vCPUs (AMD EPYC, Intel Xeon).", "r²SCAN+rVV10 search for a saddle in the DFT code, with the learned potential PET-MAD choosing the steps, 6 runs (174 to 200 atoms): 446 to 1,865 s each on 16 vCPUs (AMD EPYC).", "rev-vdW-DF2 single point, with a search for lower electronic states, 13 runs (152 to 200 atoms): 809 to 2,720 s each on 16 vCPUs (AMD EPYC, Intel Xeon).", "optB88-vdW single point, with a search for lower electronic states, 13 runs (152 to 200 atoms): 839 to 6,476 s each on 16 vCPUs (AMD EPYC, Intel Xeon).", "rev-vdW-DF2 single point of a molecule in the DFT code, with a search for lower electronic states, 2 runs (2 to 22 atoms): 12 to 69 s each on 8 vCPUs (AMD EPYC).", "optB88-vdW single point of a molecule in the DFT code, with a search for lower electronic states, 2 runs (2 to 22 atoms): 10 to 156 s each on 8 vCPUs (AMD EPYC, Intel Xeon)."]}